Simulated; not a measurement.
{"formula": "AuIn3Ga3Ge2", "space_group": "P-62m", "property": "Mössbauer parameters", "of": {"nucleus": "197Au"}, "method": {"name": "r²SCAN", "program": "dft", "known_error": "Those of linear gold(I) were 11 to 38% too small, and those of square-planar gold(III) up to 1.9 mm/s off, most of all where the measured one is near zero."}, "notes": ["Spin–orbit coupling is left out, which can move the gradients at and beside Au and In. In our tests it moved some heavy elements' by next to nothing, and Bi's in Bi₂Se₃ by over half.", "The line was fitted to shifts from −1.47 to +2.45 mm/s, so one outside that range may be further off."], "caution": "Some of these results are doubtful; see the notes after them.", "values": {"sites": {"Au": {"isomer_shift_mm_per_s": null, "quadrupole_splitting_mm_per_s": 0.05}}}, "structure": {"cell": {"a": 7.168, "c": 4.209}, "sites": [["Au", "1a", 0, 0, 0], ["In", "3f", 0.4011, 0, 0], ["Ga", "3g", 0.749, 0, 0.5], ["Ge", "2d", "1/3", "2/3", 0.5]], "relaxed_in": "r²SCAN", "starting_structure": "a calculated one from the Alexandria database"}, "ground_state": {"method": "r²SCAN", "program": "dft", "energy_above_hull_meV_per_atom": 141, "magnetic_order": "none"}, "notes_on_the_results": {"notes": ["The parameters are for atoms at rest. Velocities are for the γ ray of 77.3 keV. The splitting has the sign of eQVzz, for the ground level's tabulated quadrupole moment Q of +547 mb (Stone, IAEA, INDC(NDS)-0833, 2021).", "At Au the isomer shift comes out as +3.51 mm/s.", "At Au, a coarser mesh of k-points changes the quadrupole splitting by 0.03 mm/s.", "So its gradient, in 10²¹ V/m², isn't given as a value: Vzz = +0.46 along c and η = 0.", "By Löwdin's projections in the DFT code, Au's d orbitals hold 9.53 electrons, and dxy + dx²−y² − (dxz + dyz)/2 − dz² is +0.03, with z along the axis of Vzz. These counts move charge from anions to cations, so they compare only between sites with like neighbours, and to about 0.03 electron. A positive imbalance makes Vzz more positive, but uneven p orbitals, which aren't counted, often outweigh it.", "The isomer shift is against a source in Pt, from the density at the nucleus by a straight line that is fitted to the measured shifts of 12 sites. It misses those by nearly a fifth of their range, so the shift isn't given as a value."]}, "run_times": {"this_property": ["r²SCAN single point with electric field gradients (9 atoms, 2,880 k-points): 65 s on 4 vCPUs (Intel Xeon).", "r²SCAN single point with electric field gradients on a coarser k-mesh as a check (9 atoms, 1,215 k-points): 72 s on 4 vCPUs (Intel Xeon).", "r²SCAN single point (9 atoms, 588 k-points): 33 s on 4 vCPUs (AMD EPYC).", "Together these used 11 vCPU-minutes."]}}